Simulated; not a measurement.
{"formula": "ZrZn8", "space_group": "I4/mmm", "property": "plasma frequency and Fermi velocity", "method": {"name": "r²SCAN", "program": "The DFT code and BoltzTraP2 26.3.1", "known_error": "In our tests on 28 metals, its plasma frequencies missed the measured ones by 13% in the median and were mostly too high, most of all in the magnets Fe and FeSn, at 1.7 and 2.6 times the measured."}, "notes": ["BoltzTraP2 interpolated the bands from 997 irreducible k-points. The sums over the Fermi surface are at 300 K, without spin–orbit coupling. The plasma frequency is Drude's, unscreened. All electrons are taken to have one mean free path λ, which isn't calculated. Correlations that make electrons heavier are left out."], "values": {"plasma_frequency_eV": 5.19, "rms_fermi_velocity_1e5_m_per_s": 6.97, "resistivity_times_mean_free_path_1e-16_ohm_m2": 14.0, "lowest_plasma_frequency_eV": 4.94, "highest_plasma_frequency_eV": 5.64, "resistivity_times_mean_free_path_along_best_axis_1e-16_ohm_m2": 13.2, "resistivity_times_mean_free_path_along_worst_axis_1e-16_ohm_m2": 14.5}, "structure": {"cell": {"a": 8.294, "c": 3.957}, "sites": [["Zr", "2a", 0, 0, 0], ["Zn", "8h", 0.3217, 0.3217, 0], ["Zn", "8i", 0.3416, 0, 0]], "relaxed_in": "r²SCAN", "starting_structure": "a calculated one from the Alexandria database"}, "ground_state": {"method": "r²SCAN", "program": "dft", "energy_above_hull_meV_per_atom": 86, "magnetic_order": "none"}, "notes_on_the_results": {"notes": ["The plasma frequency is 4.94 eV in the ab plane and 5.64 along c, with a root mean square of 5.19. On their own k-mesh, these sums have 0.32 states per eV and atom at the Fermi level.", "The resistivity times λ is 14.5 × 10⁻¹⁶ Ω m² in the ab plane and 13.2 along c, with a harmonic mean of 14.0."]}, "run_times": {"this_property": ["r²SCAN single point with band energies (9 atoms, 320 k-points, bands at 78 k-points): 27 s on 4 vCPUs (Intel Xeon).", "r²SCAN single point with band energies, 6 runs (9 atoms, 320 k-points): from 4 s (bands at 159 k-points) to 20 s (bands at 320 k-points) on 16 vCPUs, summing to 92 s.", "BoltzTraP2, band interpolation and Boltzmann transport, 4 runs (9 atoms, 6 bands): from 6 s (357 irreducible k-points) to 9 s (997 irreducible k-points) on 4 vCPUs (AMD EPYC), summing to 29 s.", "Together these used 28 vCPU-minutes."]}}